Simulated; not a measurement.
{"formula": "BiCo4O8", "space_group": "C2/m", "property": "orbital make-up of the electronic states", "method": {"name": "r²SCAN+U (U = 2.3 eV on Co), with Löwdin's projections of the states", "program": "our DFT code", "known_error": "In our tests on eleven compounds of Cr to Ni, VASP's U, which acts on other orbitals than our DFT code's, gave the d states 1 to 9 points more of the valence edge, in one made the lowest empty state another band's, and moved the d states' centre up by up to 0.4 eV and the anion's p down by up to 0.6 in the five where those were compared, while another choice of orbitals often changes a share by 10 to 60% of itself."}, "notes": ["Our DFT code projects the states on free atoms' orbitals, made orthogonal by Löwdin's method, and our own script averages over energy, so counts and shares are approximate.", "A shell's centre is the mean energy of the middle 80% of its filled states, over all its element's atoms, and its marks are the means around their 10% and 90% points. Its count includes its share of the bonds, so a formally empty shell has one too.", "What a shell has below the lowest energy that is counted, as in the 2s bands of N, O and F, is left out, so its count can be short.", "Energies are from the valence-band top, and states are counted down to −12 eV, or −17 for Bi 6s. A shell may have gaps between its marks, so its centre is a mean and needn't be a level. Weight in a distant band can pull a mark far out, and the centre too.", "The U lowers the filled states of the shell that it acts on and raises the empty ones, so these figures depend on its size.", "The shares of the highest filled and the lowest empty state are means over any states that are degenerate with them. Those within 0.3 eV can differ, since a flatter band nearby can outweigh that state.", "The rest of the states lies in shells that aren't named, such as most elements' outer s, or in no orbital, as between the atoms. Most metals' empty p shells aren't projected on, so their neighbours' counts and shares take in part of that weight.", "These states are calculated without spin–orbit coupling, which would split Bi 6p.", "The remaining notes are on the crystal's structure and ground state.", "In our tests on oxides, the gap in r²SCAN with a U missed measured ones by 0.5 eV on average, and was about as often too wide as too narrow.", "r²SCAN+U can choose the wrong magnetic order, or give one to a crystal that really has none.", "With a U, an order of the d orbitals can distort a crystal far more than it really does."], "caution": "The crystal's structure or ground state is in some doubt; see the notes after the results.", "structure": {"cell": {"a": 9.718, "b": 5.641, "c": 6.44, "beta": 121.09}, "sites": [["Bi", "2a", 0, 0, 0], ["Co", "2c", 0, 0, 0.5], ["Co", "2d", 0, 0.5, 0.5], ["Co", "4f", 0.25, 0.25, 0.5], ["O", "4i", 0.2219, 0, 0.6711], ["O", "4i", 0.2695, 0, 0.3181], ["O", "8j", 0.0209, 0.2459, 0.3185]], "relaxed_in": "r²SCAN+U (U = 2.3 eV on Co)", "starting_structure": "a calculated one from the Alexandria database"}, "values": {"filled_shells": {"Bi 6s": {"electrons_per_atom": 1.8, "centre_eV": -9.27, "lower_mark_eV": -10.9, "upper_mark_eV": -2.3}, "Bi 6p": {"electrons_per_atom": 1.1, "centre_eV": -4.91, "lower_mark_eV": -7.0, "upper_mark_eV": -1.5}, "Co 3d": {"electrons_per_atom": 7.1, "centre_eV": -2.86, "lower_mark_eV": -5.9, "upper_mark_eV": -0.9}, "O 2p": {"electrons_per_atom": 4.9, "centre_eV": -3.78, "lower_mark_eV": -6.3, "upper_mark_eV": -1.1}}, "shares_within_0.3_eV_of_the_valence_band_top_percent": {"O 2p": 49, "Co 3d": 43, "Bi 6s": 6, "the rest": 2}, "shares_within_0.3_eV_of_the_conduction_band_bottom_percent": {"Co 3d": 75, "O 2p": 21, "Bi 6p": 2, "the rest": 2}, "shares_of_the_highest_filled_state_percent": {"O 2p": 51, "Co 3d": 40, "Bi 6s": 7, "the rest": 1}, "shares_of_the_lowest_empty_state_percent": {"Co 3d": 82, "O 2p": 15, "the rest": 3}, "other_spins_edge_below_the_valence_band_top_eV": 0.01, "other_spins_edge_above_the_conduction_band_bottom_eV": 0.08, "top_and_bottom_have_opposite_spins": true}, "ground_state": {"method": "r²SCAN+U", "program": "our DFT code", "energy_above_hull_meV_per_atom": 110, "magnetic_order": "ferromagnetic"}, "notes_on_the_results": {"notes": ["The remaining notes are on the crystal's structure and ground state.", "The crystal's relaxation began in space group R-3m with 13 atoms in the primitive cell, and didn't keep that symmetry.", "The electrons with a U may settle in several states, and this is the lowest that a search found in this cell."]}, "run_times": {"this_property": ["Our DFT code, r²SCAN+U single point with density of states (13 atoms, 7×7×7 k-mesh, 13×13×13 k-mesh for the density of states, spin-polarised): 2.3 min on 16 vCPUs (AMD EPYC)."]}}